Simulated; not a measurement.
{"formula": "Rh3In4", "space_group": "R-3m", "property": "electric field gradients and quadrupole couplings", "method": {"name": "r²SCAN", "program": "dft", "known_error": "In our tests on 74 crystals, 83 quadrupole couplings of various elements lay typically 10% from the measured ones, and within 25% four times in five, though small ones can be far off."}, "notes": ["The gradients are for atoms at rest. Vzz is the tensor's principal value of largest size. A coupling is the size of eQVzz/h, for the isotope's tabulated quadrupole moment Q (Stone, IAEA, INDC(NDS)-0833, 2021). A site's number counts its element's sites in the structure's order.", "Spin–orbit coupling is left out, which can move the gradients at and beside In. In our tests it moved some heavy elements' by next to nothing, and Bi's in Bi₂Se₃ by over half."], "caution": "Some of these results are doubtful; see the notes after them.", "values": {"sites": {"Rh1": {"Vzz_1e21_V_per_m2": -0.97, "asymmetry": 0.0}, "Rh2": {"Vzz_1e21_V_per_m2": -1.34, "asymmetry": 0.0}, "In1": {"Vzz_1e21_V_per_m2": -11.0, "asymmetry": 0.0, "Vzz_axis": "along c (towards a neighbouring Rh)", "isotope": "115In", "quadrupole_coupling_size_MHz": 206, "highest_NQR_line_MHz": 34.3}, "In2": {"Vzz_1e21_V_per_m2": 9.52, "asymmetry": 0.0, "Vzz_axis": "along c (towards a neighbouring Rh)", "isotope": "115In", "quadrupole_coupling_size_MHz": 178, "highest_NQR_line_MHz": 29.6}}}, "structure": {"cell": {"a": 4.508, "c": 21.846}, "sites": [["Rh", "3a", 0, 0, 0], ["Rh", "6c", 0, 0, 0.2533], ["In", "6c", 0, 0, 0.1285], ["In", "6c", 0, 0, 0.3795]], "relaxed_in": "r²SCAN", "starting_structure": "a calculated one from the Alexandria database"}, "ground_state": {"method": "r²SCAN", "program": "dft", "energy_above_hull_meV_per_atom": 5, "magnetic_order": "none"}, "notes_on_the_results": {"notes": ["By Löwdin's projections, In1's p orbital along the axis of Vzz holds 0.76 electrons, and the two across it 0.63 each on average; In2's p orbital along the axis of Vzz holds 0.60 electrons, and the two across it 0.71 each on average. These counts move charge from anions to cations, so they compare only between sites with like neighbours, and to about 0.03 electron. So small an imbalance says little about the gradient.", "At Rh1 and Rh2, a coarser mesh of k-points may change the gradient by up to a quarter, or by 0.04 × 10²¹ V/m² where it is small."]}, "run_times": {"this_property": ["r²SCAN single point with electric field gradients (7 atoms, 2,916 k-points): 14 s on 16 vCPUs (AMD EPYC).", "r²SCAN single point with electric field gradients (7 atoms, 1,372 k-points): 23 s on 4 vCPUs (AMD EPYC).", "r²SCAN single point (7 atoms, 864 k-points): 12 s on 4 vCPUs (AMD EPYC).", "Together these used 6.1 vCPU-minutes."]}}